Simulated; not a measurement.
{"formula": "SrZnOS", "space_group": "P6_3mc", "property": "Pockels effect", "method": {"name": "r²SCAN perturbation theory for χ⁽²⁾, the Raman tensors, the Born charges and the vibrations at Γ, in a clamped cell at 0 K and at low optical frequency", "program": "The DFT code, with our own scripts for combining those by Veithen, Gonze and Ghosez's formula", "known_error": "In our tests on ten bulk crystals with gaps over 1.5 eV in r²SCAN, a main entry was typically 16% from the measured one and 0.6 to 1.3 times it, but three or four times off against films of AlN and GaN, and other entries were rougher."}, "notes": ["r is in Voigt's notation, with x along a and z along c. Symmetry gives the entries that aren't listed, and all change sign in the inverted crystal.", "Each largest value is over all polarisations of the light and directions of the field. The field's sense, which isn't given, is the one that makes r positive, and its parts' signs follow that.", "A field E changes the refractive index n by −n³rE/2.", "r²SCAN can make the gap of an oxide of Zn far too narrow and the electrons' response too large, as in our tests it made ZnO's d₃₃ three times what Zu et al. (arXiv:2304.14532) measured.", "The remaining notes are on the crystal's structure and ground state.", "The gap in r²SCAN is typically 20 to 30% too narrow, by our tests."], "structure": {"cell": {"a": 3.911, "c": 11.575}, "sites": [["Sr", "2b", "1/3", "2/3", 0], ["Zn", "2a", 0, 0, 0.2307], ["O", "2a", 0, 0, 0.0678], ["S", "2b", "1/3", "2/3", 0.3038]], "relaxed_in": "r²SCAN", "starting_structure": "a calculated one, made by putting other elements into a structure from the Materials Project or the Crystallography Open Database and relaxing it with the learned potential PET-OMat"}, "values": {"largest_r_pm_per_V": 2.99, "largest_n3r_pm_per_V": 23.0, "largest_n3r_over_the_permittivity_along_the_field_pm_per_V": 2.55, "of_the_largest_r": {"light_polarised": "along c", "field": "along c", "electrons_part_pm_per_V": 1.07, "ions_part_pm_per_V": 1.92, "clamped_permittivity_along_the_field": 9.04, "vibrations_that_give_most": [{"frequency_cm-1": 160, "part_pm_per_V": 1.83, "kinetic_energy": "54% on Sr, 28% on S and 15% on Zn"}, {"frequency_cm-1": 241, "part_pm_per_V": 0.34, "kinetic_energy": "54% on S and 41% on Zn"}, {"frequency_cm-1": 550, "part_pm_per_V": -0.25, "kinetic_energy": "87% on O and 12% on Zn"}]}, "r_pm_per_V": {"r33": 2.99, "r13": 0.3, "r51": 0.14}, "electrons_parts_pm_per_V": {"r33": 1.07, "r13": 0.03, "r51": 0.03}, "ions_parts_pm_per_V": {"r33": 1.92, "r13": 0.27, "r51": 0.11}, "refractive_indices_for_light_polarised": {"across c": 2.152, "along c": 1.975}}, "ground_state": {"method": "r²SCAN", "program": "dft", "energy_above_hull_meV_per_atom": 0, "magnetic_order": "none"}, "notes_on_the_results": {"notes": ["The electrons' response keeps r²SCAN's own gap, which is about 3.1 eV on its k-mesh, though a mesh can miss the band edges. The cell is clamped, as above its acoustic resonances, so the part that a piezoelectric strain adds is left out.", "The product n³r is largest for about the same light and field as r.", "The ratio of n³r to the clamped permittivity along the field is largest for about the same light and field as r."]}, "run_times": {"this_property": ["r²SCAN DFPT Raman tensors and χ⁽²⁾ with their ground state (8 atoms, 32 k-points, 484-point k-mesh for the density and further k-points of its own for the field's response): 84 s on 16 vCPUs (AMD EPYC).", "r²SCAN DFPT Γ-point phonons, permittivity and Born charges with their ground state (8 atoms, 72 k-points, further k-points of its own for the field's response): 4 s on one H100 GPU.", "Together these used 22 vCPU-minutes and 4 s of an H100."]}}